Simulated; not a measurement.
{"formula": "HfRuIr2", "space_group": "P4/mmm", "property": "Mössbauer parameters", "of": {"nucleus": "193Ir"}, "method": {"name": "r²SCAN", "program": "dft", "known_error": "These runs use's own PAW data, which differ from the ground state's."}, "notes": ["Spin–orbit coupling is left out, which can move the gradients at and beside Hf and Ir. In our tests it moved some heavy elements' by next to nothing, and Bi's in Bi₂Se₃ by over half.", "Where the asymmetry is near 1, the signs and Vzz's axis say little."], "values": {"sites": {"Ir": {"isomer_shift_mm_per_s": 0.89, "quadrupole_splitting_mm_per_s": 1.12, "Vzz_1e21_V_per_m2": 6.55, "asymmetry": 0.84, "Vzz_axis": "along c"}}}, "structure": {"cell": {"a": 3.941, "c": 3.927}, "sites": [["Hf", "1a", 0, 0, 0], ["Ru", "1c", 0.5, 0.5, 0], ["Ir", "2e", 0, 0.5, 0.5]], "relaxed_in": "r²SCAN", "starting_structure": "a calculated one from the Alexandria database"}, "ground_state": {"method": "r²SCAN", "program": "dft", "energy_above_hull_meV_per_atom": 62, "magnetic_order": "none"}, "notes_on_the_results": {"notes": ["The parameters are for atoms at rest. Velocities are for the γ ray of 73 keV. The splitting has the sign of eQVzz, for the ground level's tabulated quadrupole moment Q of +751 mb (Stone, IAEA, INDC(NDS)-0833, 2021).", "By Löwdin's projections in the DFT code, Ir's d orbitals hold 7.91 electrons, and dxy + dx²−y² − (dxz + dyz)/2 − dz² is −0.04, with z along the axis of Vzz. These counts move charge from anions to cations, so they compare only between sites with like neighbours, and to about 0.03 electron. A positive imbalance makes Vzz more positive, but uneven p orbitals, which aren't counted, often outweigh it.", "The isomer shift is against Ir metal, from the density at the nucleus by a straight line that is fitted to the measured shifts of 7 sites. So few sites make the known error itself unsure, and five of them are complex ions, which we calculated in salts of our own choice."]}, "run_times": {"this_property": ["r²SCAN single point with electric field gradients (4 atoms, 15,680 k-points): 2.8 min on 4 vCPUs (Intel Xeon).", "r²SCAN single point with electric field gradients on a coarser k-mesh as a check (4 atoms, 6,300 k-points): 44 s on 4 vCPUs (Intel Xeon).", "r²SCAN single point (4 atoms, 3,528 k-points): 24 s on 4 vCPUs (Intel Xeon).", "Together these used 16 vCPU-minutes."]}}